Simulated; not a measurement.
{"formula": "Co12Ge4C", "space_group": "P4/mmm", "property": "magnetocrystalline anisotropy and orbital moments", "method": {"name": "r²SCAN with spin–orbit coupling, in the projected form, by second variation, summed by tetrahedra, without the spins' canting", "program": "dft", "known_error": "On 20 ferromagnetic metals in our tests, given their measured structures and orders, it had the measured easy direction for 16 and the anisotropy constant within a factor of two for 10, but another order can reverse its sign. r²SCAN has no unique form for spins that can tilt. On 60 random magnets with small cells, in the DFT code but with smearing, older PAW data and coarser k-meshes, the spin–orbit part in its multicollinear form, which we trust less, differed from the projected form's by a median of 21%, and had the other sign for 6."}, "notes": ["The anisotropy is for 0 K, and includes the dipolar energy. We haven't tested the orbital moments against measurements.", "The remaining notes are on the crystal's structure and ground state.", "r²SCAN puts the magnetic metals Cr, Fe and Co too low in energy beside many of their compounds, so one that has been made can seem unstable, most of all where that element is among its competing phases.", "r²SCAN can give a metal moments that are too large, or that the real one lacks, and can choose the wrong order."], "caution": "The crystal's structure or ground state is in some doubt; see the notes after the results.", "values": {"anisotropy_constant_MJ_per_m3": -0.53, "anisotropy_energy_meV_per_magnetic_atom": -0.053, "easy_plane_at_right_angles_to": "c", "direction_is_clear_of_the_k_point_error": true, "field_that_turns_it_out_of_the_plane_T": 1.5, "spin_magnetisation_T": 0.89, "orbital_moments_μB": {"spins along c": {"Co1": 0.042, "Co2": 0.015, "Co3": 0.075, "Co4": 0.073, "Co5": 0.047, "C": 0.008}, "spins along a": {"Co1": 0.053, "Co2": 0.03, "Co3": 0.055, "Co4": 0.067, "Co5": 0.057, "C": -0.006}}}, "structure": {"cell": {"a": 3.865, "c": 12.693}, "sites": [["Co", "2e", 0, 0.5, 0.5], ["Co", "2f", 0, 0.5, 0], ["Co", "2g", 0, 0, 0.1444], ["Co", "2g", 0, 0, 0.3809], ["Co", "4i", 0, 0.5, 0.2634], ["Ge", "2h", 0.5, 0.5, 0.1369], ["Ge", "2h", 0.5, 0.5, 0.381], ["C", "1a", 0, 0, 0]], "relaxed_in": "r²SCAN", "starting_structure": "a calculated one from the Alexandria database"}, "ground_state": {"method": "r²SCAN", "program": "dft", "energy_above_hull_meV_per_atom": 132, "magnetic_order": "ferrimagnetic", "kind_of_order_is_decided_in_this_method": false}, "notes_on_the_results": {"notes": ["In the calculated order, spins are parallel out to 2.45 Å, and opposed in all of the Co2–Co3 pairs at 2.66 Å and in none of the Co1–Co1 pairs at 2.73 Å. An element's sites are numbered as they come in the structure. The real crystal's pattern can be another.", "Spin–orbit coupling is added to the collinear state by second variation. In r²SCAN the spin moments within atomic spheres are Co1 1.49, Co2 −0.67, Co3 1.47, Co4 2.11, Co5 1.57, C −0.04 μB.", "The spins lie in the plane at right angles to c. Along c they cost 0.053 meV per magnetic atom more, so K = −0.53 MJ/m³, to within about 0.03 from the k-points and how they are summed.", "In meV per magnetic atom, the energy along a less that along c is made of −0.0392 from spin–orbit coupling in second variation with smearing, −0.0033 from removing the smearing and −0.0103 from the dipolar fields between the atoms (without a sample's shape). Half the change in each element's spin–orbit energy is Co −0.0354, Ge −0.0032, C +0.0001. That splits what two elements cause together equally between them, and would add up to the first part if second order were exact.", "Orbital moments are means over a site's atoms, projected on orthogonalised (Löwdin) atomic orbitals, in second variation, and positive where parallel to the atom's spin.", "As a magnet it has no easy axis, and so no magnetic hardness.", "The dipolar part is summed over the spin density of the run without spin–orbit coupling. It leaves out each atom's field on itself, taking an atom to be all the points that lie nearest to it.", "In its projected form, r²SCAN sees the spin density only along the direction that is being tested, so a tilt of the spins away from that direction has no exchange field. Symmetry lets the spins cant when they lie along some of these directions. The projected form leaves out the energy of that canting, which can exceed the whole anisotropy, and reverse its sign.", "The finest k-mesh has 1,600 points. The directions' energies are summed on it by tetrahedra, which have no smearing but converge more slowly with the k-mesh. The density, the spin and orbital moments and the elements' shares have a Gaussian smearing of 0.1 eV. The PAW data and the cutoff, of 561 eV, are the defaults of the DFT code.", "The remaining notes are on the crystal's structure and ground state.", "The magnetic order is undecided, since the lowest states are too close to rank with confidence."]}, "run_times": {"this_property": ["r²SCAN single point (17 atoms, 200 k-points, spin-polarised): 2.0 min on 8 vCPUs (Intel Xeon).", "NumPy and SciPy, dipolar sum over the spin density: 16 s on 8 vCPUs (Intel Xeon).", "r²SCAN single point with force-theorem magnetic anisotropy, continued from the converged state (17 atoms, 200 k-points, 1,600-point k-mesh for the non-self-consistent bands, spin-polarised): 9.0 min on 8 vCPUs (Intel Xeon).", "Together these used 90 vCPU-minutes."]}}